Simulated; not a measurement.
{"formula": "TbNiIn2", "space_group": "Cmcm", "property": "electric field gradients and quadrupole couplings", "method": {"name": "r²SCAN", "program": "our DFT code", "known_error": "In our tests on 74 crystals, 83 quadrupole couplings of various elements lay typically 10% from the measured ones, and within 25% four times in five, though small ones can be far off."}, "notes": ["The gradients are for atoms at rest. Vzz is the tensor's principal value of largest size. A coupling is the size of eQVzz/h, for the isotope's tabulated quadrupole moment Q (Stone, IAEA, INDC(NDS)-0833, 2021).", "Spin–orbit coupling is left out, which can move the gradients at and beside In. In our tests it moved some heavy elements' by next to nothing, and Bi's in Bi₂Se₃ by over half.", "The gradient at Ni is less sure than the known error says. In our repeats of gradients over 0.3 × 10²¹ V/m² that passed our other checks, our DFT code's and VASP's sizes differed by over a quarter at 17 of 48 sites of Ni and 12 of 44 of Ir, against 4% of all others.", "In our tests on five metals of lanthanides with 4f in the core, each relaxed in both codes, our DFT code's and VASP's gradients at atoms other than the lanthanide and Pt differed by up to a quarter, and small ones and their asymmetries by more.", "Any hyperfine field from the 4f moments of Tb is left out.", "The remaining notes are on the crystal's structure and ground state.", "Tb is calculated as trivalent, with its 4f electrons held in the core, so their moment and levels are left out. Its PAW file is pslibrary's, regenerated with an added f projector that was set by agreement with VASP."], "caution": "Some of these results are doubtful; see the notes after them.", "structure": {"cell": {"a": 4.318, "b": 10.453, "c": 7.305}, "sites": [["Tb", "4c", 0, 0.0677, 0.25], ["Ni", "4c", 0, 0.7874, 0.25], ["In", "8f", 0, 0.3555, 0.0497]], "relaxed_in": "r²SCAN", "starting_structure": "a calculated one from the Materials Project"}, "values": {"sites": {"Tb": {"Vzz_1e21_V_per_m2": null}, "Ni": {"Vzz_1e21_V_per_m2": 2.88, "asymmetry": 0.58, "isotope": "61Ni", "quadrupole_coupling_size_MHz": 11.3, "highest_NQR_line_MHz": 5.94}, "In": {"Vzz_1e21_V_per_m2": 9.15, "asymmetry": 0.06, "Vzz_axis": "along b", "isotope": "115In", "quadrupole_coupling_size_MHz": 171, "highest_NQR_line_MHz": 28.5}}}, "ground_state": {"method": "r²SCAN", "program": "our DFT code", "energy_above_hull_meV_per_atom": 0, "magnetic_order_without_4f_moments": "none"}, "notes_on_the_results": {"notes": ["In 10²¹ V/m², Vzz comes out as +9.62 (asymmetry 0.97) at Tb. That isn't given as a value, since the 4f electrons are frozen as a round shell, which leaves out their own gradient.", "By Löwdin's projections, In's p orbital along the axis of Vzz holds 0.72 electrons, and the two across it 0.84 each on average. These counts move charge from anions to cations, so they compare only between sites with like neighbours, and to about 0.03 electron. In our tests an imbalance of under 0.2 electron followed the gradient poorly.", "At Ni, a coarser mesh of k-points may change the gradient by up to a quarter, or by 0.04 × 10²¹ V/m² where it is small.", "Where the asymmetry is near 1, Vzz's sign and axis say little."]}, "run_times": {"this_property": ["Our DFT code, r²SCAN single point with electric field gradients, 2 runs (8 atoms): 14 s (1,344 k-points) and 25 s (2,520 k-points) on 16 vCPUs (AMD EPYC).", "Our DFT code, r²SCAN single point (8 atoms, 540 k-points): 35 s on 4 vCPUs (AMD EPYC).", "Together these used 13 vCPU-minutes."]}}